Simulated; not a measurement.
{"formula": "Rb5AsS4Cl2", "space_group": "Amm2", "property": "refractive index and optical absorption", "method": {"name": "r²SCAN+rVV10 by independent particles, moved to HSE06's gap, without excitons, local fields, phonons or spin–orbit coupling", "program": "dft", "known_error": "In our tests on 54 crystals with direct gaps over 1.2 eV, it missed the refractive index measured below the gap by 3% on average, while Abbe numbers were about a quarter too high, and absorption near the edge was often only half the measured."}, "notes": ["The onsets share the error of HSE06's gap. In our tests on 150 semiconductors to which it gave 1 to 4 eV, HSE06 missed the measured gap by 0.3 eV on average, and was up to about 1 eV too narrow in ionic ones.", "Coordinates of k are in the reciprocal axes of the conventional cell.", "The remaining notes are on the crystal's structure and ground state.", "The gap in r²SCAN+rVV10 is typically 20 to 30% too narrow, by our tests."], "structure": {"cell": {"a": 9.797, "b": 10.742, "c": 7.751}, "sites": [["Rb", "2a", 0, 0, 0], ["Rb", "8f", 0.2604, 0.1902, 0.4889], ["As", "2b", 0.5, 0, 0.9613], ["S", "4c", 0.3182, 0, 0.1237], ["S", "4e", 0.5, 0.1616, 0.7937], ["Cl", "4d", 0, 0.2381, 0.7409]], "relaxed_in": "r²SCAN+rVV10", "starting_structure": "a calculated one from the Alexandria database"}, "values": {"refractive_index_at_long_wavelengths": 1.76, "electronic_permittivity": 3.09, "refractive_index_at_589_nm": 1.8, "refractive_index_at_589_nm_by_polarisation": {"along a": 1.81, "along b": 1.8, "along c": 1.8}, "birefringence_at_long_wavelengths": 0.009, "birefringence_at_589_nm": 0.008, "abbe_number": 24, "onset_of_direct_absorption_at_1_per_μm_eV": 3.85, "onset_above_band_gap_eV": 0.48, "onset_of_direct_absorption_at_10_per_μm_eV": 4.34, "direct_absorption_at_589_nm_per_μm": 0, "efficiency_of_an_ideal_solar_cell_0.5_μm_thick_by_direct_absorption_percent": 0.5}, "ground_state": {"method": "r²SCAN+rVV10", "program": "dft", "energy_above_hull_meV_per_atom": 67, "magnetic_order": "none"}, "notes_on_the_results": {"notes": ["Every transition is moved up by 0.85 eV, which makes the least direct gap 3.38 eV, as in HSE06. That is also its band gap.", "The transition across r²SCAN+rVV10's least direct gap, at the zone-boundary point k = (0, 1, 0), is weak: its Kane energy 2|p|²/m is 0.02 eV, as a mean over polarisations (0.00 along a, 0.06 along b and 0.00 along c). No transition at that point up to 3.0 eV higher has a mean Kane energy of 1 eV.", "Direct absorption that is under 1 per μm, but can still matter in a thick piece, begins at the least direct gap of 3.38 eV.", "Some polarisation reaches 1 per μm at 3.82 eV, and each has done so by 4.11 eV. But they don't all reach it at once until 4.31 eV. By axis, it is first reached at 3.83 eV along a, 4.10 eV along b and 3.82 eV along c.", "Up to 10 eV, the mean ε₂, smoothed by 0.1 eV, has peaks of 1.3 at 4.4 eV, 4.2 at 6.6 eV, 4.6 at 7.6 eV and 4.2 at 9.3 eV."]}, "run_times": {"this_property": ["HSE06 single point (12 atoms, 32 k-points): 23 s on 16 vCPUs (Intel Xeon).", "r²SCAN+rVV10 single point with independent-particle optics (12 atoms, 48 k-points, 24-point k-mesh for the optics, 119 bands, k·p interpolation between the k-points): 79 s on 4 vCPUs (Intel Xeon).", "r²SCAN+rVV10 single point with independent-particle optics (12 atoms, 48 k-points, 1 k-point for the optics, 29 empty bands): 51 s on 4 vCPUs (Intel Xeon).", "Together these used 15 vCPU-minutes."]}}